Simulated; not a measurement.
{"formula": "MgSn(AsO4)2", "space_group": "C2/m", "property": "large polarons", "method": {"name": "r²SCAN, by Fröhlich's model and Feynman's solution of it, from the band masses, the Born charges and the vibrations at Γ", "program": "dft", "known_error": "In our tests on six simple semiconductors and halides, the electrons' coupling lay within 20% of the value that follows from measurements in five (listed by Devreese, arXiv:cond-mat/0004497) and was half of it in CuCl (whose measured phonon we took from memory), and holes, edges of d or f bands and compounds of Pb, Bi or Po weren't tested."}, "notes": ["Spin–orbit coupling is left out. Where an edge is made of the levels of Sn or As, other than s levels, it can change that carrier's mass severalfold, and the other values change with the mass.", "Masses are in electron masses, at the polar phonons' energy from each band edge, and α is the Fröhlich coupling. The model leaves out short-range forces, which can trap a carrier whatever its α.", "Here k is in the reciprocal vectors of the cell that is given.", "The remaining notes are on the crystal's structure and ground state.", "The gap in r²SCAN is typically 20 to 30% too narrow, by our tests."], "values": {"electron_frohlich_coupling": 1.76, "electron_polaron_binding_meV": 117, "electron_polaron_mass_m_e": 0.55, "hole_frohlich_coupling": 5.15, "hole_polaron_binding_meV": 363, "hole_polaron_mass_m_e": null, "mean_longitudinal_polar_phonon_meV": 65}, "structure": {"cell": {"a": 8.145, "b": 5.498, "c": 6.575, "beta": 91.11}, "sites": [["Mg", "2a", 0, 0, 0], ["Sn", "2c", 0, 0, 0.5], ["As", "4i", 0.35, 0, 0.2505], ["O", "4i", 0.2416, 0, 0.0391], ["O", "4i", 0.246, 0, 0.4702], ["O", "8j", 0.0246, 0.2474, 0.7403]], "relaxed_in": "r²SCAN", "starting_structure": "a calculated one, made by putting other elements into a structure from the Materials Project or the Crystallography Open Database and relaxing it with the learned potential PET-OMat"}, "ground_state": {"method": "r²SCAN", "program": "dft", "energy_above_hull_meV_per_atom": 31, "magnetic_order": "none"}, "notes_on_the_results": {"notes": ["ε∞ is 3.24 and ε₀ is 8.53, and 1/ε∞ − 1/ε₀, as a mean over directions, is 0.187. The longitudinal polar modes that screen most lie between 25 and 120 meV. One mean stands for them only roughly.", "Electrons, at Γ: the conductivity mass is 0.39, and α uses ⟨√m⟩² = 0.40. Summed over the polar modes, α is 1.76, and with a mean phonon of 65 meV the length √(ħ/2mω) is 12.2 Å. The polaron is bound by 117 meV, and its mass is 0.55.", "Holes, at the zone-boundary point k = (0, 0, 0.5): the conductivity mass is 2.1, and α uses ⟨√m⟩² = 3.6. Summed over the polar modes, α is 5.15, and with a mean phonon of 65 meV the length √(ħ/2mω) is 4.0 Å. The polaron is bound by 363 meV, and its mass is 88. With the band's anisotropy, the coupling is taken to add to the polaron's mass as α = 8.38 would in a round band. By direction and band, the masses run from about 0.87 to 60 or more, so one mass stands for them only roughly. The polaron's mass counts as no value, since at so strong a coupling it rises steeply with any error in α, and the carrier may trap itself. At Γ the valence bands are within 0.02 eV of this edge, which a parabola with that conductivity mass wouldn't be, so the holes' values are rough."]}, "run_times": {"this_property": ["r²SCAN DFPT Γ-point phonons, permittivity and Born charges with their ground state (12 atoms, 100 k-points, further k-points of its own for the field's response): 50 s on 16 vCPUs (Intel Xeon).", "r²SCAN single point with band energies, 2 runs (12 atoms, 60 k-points, bands at 105 k-points): 11 s each on 4 vCPUs (AMD EPYC).", "Together these used 15 vCPU-minutes."]}}